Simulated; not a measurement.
{"formula": "PdF2", "space_group": "P4_2/mnm", "property": "vacancy", "of": {"defect": "F vacancy", "charge": 0}, "method": {"name": "r²SCAN supercell, relaxed in a fixed cell", "program": "dft", "known_error": "In 25 pure metals the vacancy's energy was 0.3 eV from the measured one on average and up to 1.1 eV off, and five vacancies other than O's in compounds with a gap were 0.2 to 1.1 eV too low; no alloy or metallic compound was checked, and of magnetic compounds only two oxides, whose O vacancies were 0.3 and 0.9 eV too high."}, "notes": ["It is in an antiferromagnetic supercell of 72 atoms that repeats every 10.0 Å.", "In the compound the chemical potential of F is at most its element's, and wherever it is lower, the vacancy costs less by as much.", "Only the neutral defect was calculated, though in a crystal with a gap a charged one may cost less.", "The remaining notes are on the crystal's structure and ground state.", "r²SCAN can choose the wrong magnetic order, or give one to a crystal that really has none."], "caution": "The crystal's structure or ground state is in some doubt; see the notes after the results.", "values": {"formation_energy_with_its_atom_put_in_its_element_eV": 3.93, "the_same_with_no_atom_moved_eV": 4.09, "element_as": "F₂ molecules", "change_of_net_moment_muB": 1.0}, "structure": {"cell": {"a": 5.017, "c": 3.348}, "sites": [["Pd", "2a", 0, 0, 0], ["F", "4f", 0.303, 0.303, 0]], "relaxed_in": "r²SCAN", "starting_structure": "a measured one from the Crystallography Open Database"}, "ground_state": {"method": "r²SCAN", "program": "dft", "energy_above_hull_meV_per_atom": 0, "magnetic_order": "antiferromagnetic"}, "notes_on_the_results": {"notes": ["Relaxing moves the nearest atoms: 3 Pd by 0.15 to 0.25 Å inwards.", "The crystal's gap in r²SCAN is 1.45 eV, and the vacancy leaves 1.0 electrons in it, about 0.6 eV above the valence band, and 2.0 empty states in it, about 1.0 eV above the valence band. Further empty levels lie down to about 0.2 eV under the conduction band, and further filled levels lie up to about 0.1 eV above the valence band.", "A learned potential (PET-OMat) gave DFT its first guess, and found no other low minimum by pushing the atoms around this vacancy.", "The remaining notes are on the crystal's structure and ground state.", "Without a U, the gap in r²SCAN of a compound with moments on an open d shell can be several times too narrow."]}, "run_times": {"this_property": ["The learned potential PET-OMat, relaxations of a supercell with a vacancy (71 atoms, 1 defect position): 47 s on 16 vCPUs (AMD EPYC).", "r²SCAN relaxation in a fixed cell, 2 runs (8 k-points, spin-polarised): 25 s (72 atoms, 4 steps) and 1.9 min (71 atoms, 7 steps) on 16 vCPUs.", "r²SCAN single point, 2 runs (6 atoms, spin-polarised): 9 s (96 k-points) and 15 s (324 k-points) on 4 vCPUs (Intel Xeon).", "r²SCAN single point, 2 runs (71 atoms, spin-polarised): 37 s (8 k-points) and 71 s (3×3×3 k-mesh) on 16 vCPUs.", "Together these used 79 vCPU-minutes.", "Its runs, timed or not, include those on the perfect crystal, but not any shared ones behind its element's energy."]}}